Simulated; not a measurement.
{"subject": "Diffusion of one F adatom on Mg(0001)", "series": ["Adatoms on Mg(0001), in which the adatom changes", "F adatoms on metals' close-packed faces, in which the substrate's metal changes"], "substrate": "The cell has Mg₆₄ and one adatom, in 12.71 × 12.71 Å at 60°, and is 23.2 Å high. It was cut from the hcp crystal (a = 3.177 Å in r²SCAN+rVV10, and r²SCAN+rVV10's c/a of 1.618), with close-packed rows along x, and its lowest 32 atoms are held. The clean slab was relaxed in each semilocal method, also from one random shake, which found nothing lower by over 0.02 eV. No other reconstruction was tried, whatever the real face does.", "method": {"r²SCAN+rVV10": "Plane-wave PAW in the DFT code, with a cutoff of 570 eV (the middle of a smooth one), 3 × 3 k-points centred on Γ, Gaussian smearing of 0.15 eV extrapolated to zero, and a dipole correction. Sites and saddles were run without spin, unless a test of each found a lower magnetic state. Each site and saddle is converged to 0.03 eV/Å on DFT's own forces, and each saddle's DFT curvature along its path is negative or nearly zero, unless a doubt says otherwise. Forces had an SCF tolerance of 1e-6 eV an atom, which is looser than the default. Each energy had the default, and the program's search for lower electronic states.", "PBEsol": "Converged in the same way at its own lattice constant (-0.0%), with a cutoff of 510 eV. Its points began at r²SCAN+rVV10's, and it had no search of its own for other sites or paths.", "RPBE": "Converged in the same way at its own lattice constant (+1.7%), with a cutoff of 510 eV. Its points began at r²SCAN+rVV10's, and it had no search of its own for other sites or paths.", "search": "The learned potential PET-MAD-S v1.6.0, corrected to this case's 8 r²SCAN+rVV10 points, proposed the structures. From 6 unlike places it found 2 sites and traced 2 paths between sites. Exchange with the surface's atoms isn't covered. Every energy here is DFT's, but which sites a saddle joins, and the stability of each point in other directions, rest on that corrected potential.", "left_out": "The energies have no zero-point or thermal part, and no spin–orbit coupling. The cell is neutral, and the surface has no defects but those named."}, "known_errors": ["Against 87 measured barriers on flat faces, mostly of metals, r²SCAN+rVV10's median error is 26% (0.08 eV), more often too high than too low, which misses our mark of 20%. Between cases that share an adatom or a substrate and differ by over 0.1 eV, it has the right order in 169 of 186 pairs, with a mean error of 47% of the mean difference. The measurements have errors too, and those of different laboratories sometimes differ severalfold. On the 67 that all three have, the median errors are 25% in r²SCAN+rVV10, 26% in PBEsol and 19% in RPBE.", "Against 26 measured adsorption energies of metal atoms, nearly all on metals, r²SCAN+rVV10's median error is 26% (0.53 eV; always guessing the measured median gives 15%), and it binds too strongly in 21. That misses our mark of 10%.", "A harder search from other starts, begun on another potential, was made for 24 random cases of this sort. It changed none of 31 barriers by over 0.03 eV, and 2 more had a value in only one of the searches. Rearranged structures are only met by chance, and it met one over 0.1 eV below the usual search's lowest in 1 of those cases. In one its lowest site was 1.6 eV (20%) higher.", "In 15 random cases on flat metals, two more layers with a finer k-mesh and more vacuum changed barriers by a mean of 0.01 eV (2% of their mean size) and at most 0.03 eV, and adsorption energies by a mean of 0.04 eV (1% or less of their mean size) and at most 0.14 eV. In 1 case the larger cell gave no barrier. In one more the two cells' lowest sites were unlike structures, 2.8 eV apart.", "In 11 random cases on flat metals, a wider cell changed barriers by a mean of 0.01 eV (3% of their mean size) and at most 0.07 eV, and adsorption energies by a mean of 0.04 eV (1% of their mean size) and at most 0.11 eV. In one more the two cells' lowest sites were unlike structures, 1.1 eV apart."], "meanings": "An adsorption energy is from the clean slab and the free atom, and is negative where the atom binds. A barrier for hopping is the highest saddle on the lowest route that was found from the adatom's lowest site to a copy of it, less that site's energy. A structure counts as rearranged, and not as a site, if an atom of the slab has left its place, or if the adatom lies over 2 Å below where it would touch the slab from above (by covalent radii).", "energies_eV": {"barrier for hopping, in the easiest direction": {"r²SCAN+rVV10": 0.291, "PBEsol": 0.224, "RPBE": 0.174}, "adsorption energy": {"r²SCAN+rVV10": -5.974, "PBEsol": -6.137, "RPBE": -5.571}}, "agreement_between_methods": ["The barrier for hopping spans 0.117 eV among these 3 methods, or 51% of their mean size.", "The adsorption energy spans 0.566 eV among these 3 methods, or 10% of their mean size.", "They agree on the sign of each energy that more than one of them gives."], "rates_per_second": {"about": "At 25, 100, 250 and 400 °C, for crossing one copy of that saddle from the site that its barrier counts from, by transition-state theory with no tunnelling or recrossing. Every method takes r²SCAN+rVV10's prefactors, which treat the adatom alone, on a held slab, as a quantum harmonic oscillator. The prefactors haven't been checked against measurements, and an error of 0.1 eV in a barrier changes a rate 49-fold at 25 °C and 5.6-fold at 400 °C.", "hopping, in the easiest direction": {"prefactor": "3.8e12, 3.9e12, 3.9e12, 3.9e12 (from vibrations of 6.5, 7.6 and 7.6 THz at the site, and 8.5 and 11.3 THz across the saddle)", "note": "The barrier is under 3 kT from 400 °C in RPBE. The motion is then no longer by separate hops, and the rate is only a scale.", "r²SCAN+rVV10": "4.6e7, 4.5e8, 6.2e9, 2.6e10", "PBEsol": "6.2e8, 3.6e9, 2.7e10, 8.3e10", "RPBE": "4.4e9, 1.7e10, 8.3e10, 2.0e11", "fastest_over_slowest": "95, 38, 13, 7.5"}}, "routes_in_r²SCAN+rVV10": {"barrier for hopping, in the easiest direction": "Routes of this height span the whole plane. On the corrected potential one of them has 2 moves, of 1.8 and 1.8 Å, and advances by (-3.2, 0.0) Å."}, "sites_and_saddles_in_r²SCAN+rVV10": {"lowest site": {"place": "an hcp hollow (above an atom of the second layer)", "nearest_neighbours_A": "3 Mg at 2.02", "height_over_the_clean_slab's_outermost_atom_A": 0.75, "most_displaced_atom_of_the_slab": "Mg, by 0.08 Å", "adatom's_Hirshfeld_moment_muB": 0.0, "change_in_the_work_function_eV": -0.06, "atoms_around_the_adatom_A": "F 0.00 0.00 0.00; Mg -1.62 -0.94 -0.76; Mg 1.62 -0.94 -0.76; Mg 0.00 1.88 -0.76; Mg 0.00 0.00 -3.47; Mg 0.00 -3.73 -0.80; Mg -3.23 1.87 -0.80; Mg 3.23 1.87 -0.80"}, "saddle of the hop": {"energy_over_the_lowest_site_eV": 0.291, "place": "a bridge", "nearest_neighbours_A": "2 Mg at 1.92", "height_over_the_clean_slab's_outermost_atom_A": 1.08, "most_displaced_atom_of_the_slab": "Mg, by 0.19 Å", "adatom's_Hirshfeld_moment_muB": 0.0, "change_in_the_work_function_eV": 0.0, "adatom's_rough_share_of_the_motion_along_the_path": 0.94, "atoms_around_the_adatom_A": "F 0.00 0.00 0.00; Mg 0.86 1.38 -1.01; Mg -0.77 -1.43 -1.01; Mg -2.42 1.40 -1.16; Mg 2.57 -1.49 -1.20; Mg 0.87 -0.50 -3.72"}, "other site 1": {"energy_over_the_lowest_site_eV": 0.064, "place": "an fcc hollow (above no atom of the second layer)", "nearest_neighbours_A": "3 Mg at 2.02", "height_over_the_clean_slab's_outermost_atom_A": 0.88, "most_displaced_atom_of_the_slab": "Mg, by 0.09 Å", "adatom's_Hirshfeld_moment_muB": 0.0, "change_in_the_work_function_eV": -0.05, "atoms_around_the_adatom_A": "F 0.00 0.00 0.00; Mg -1.59 0.92 -0.84; Mg 1.59 0.92 -0.84; Mg 0.00 -1.84 -0.84; Mg -3.23 -1.86 -0.95; Mg 3.23 -1.86 -0.95; Mg 0.00 3.72 -0.95; Mg -1.59 -0.92 -3.51; Mg 1.59 -0.92 -3.51; Mg 0.00 1.84 -3.51"}}, "clean_surface": {"work_function_eV": {"r²SCAN+rVV10": 3.96, "PBEsol": 3.86, "RPBE": 3.73}}, "free_atom": {"moment_muB": {"r²SCAN+rVV10": 1.0, "PBEsol": 1.0, "RPBE": 1.0}}, "run_times": ["r²SCAN+rVV10 relaxation of a bulk metal in the DFT code (2 atoms): 15 s on 8 vCPUs (AMD EPYC).", "r²SCAN+rVV10 relaxation of a clean slab (64 atoms): 142 s on 16 vCPUs (AMD EPYC).", "search for sites and paths on the learned potential PET-MAD-S v1.6.0 (65 atoms): 104 s on 8 vCPUs (Intel Xeon).", "r²SCAN+rVV10 single points that steer the search in the DFT code (65 atoms): 21 s on one H100.", "search for sites and paths on the learned potential PET-MAD-S v1.6.0, corrected to the DFT points so far, 3 runs (65 atoms): 84 to 180 s each on 8 vCPUs (AMD EPYC, Intel Xeon).", "r²SCAN+rVV10 points that settle a minimum, and its search for lower states, in the DFT code, 2 runs (65 atoms): 31 to 34 s each on one H100.", "r²SCAN+rVV10 points that settle a saddle, and its search for lower states, in the DFT code (65 atoms): 34 s on one H100.", "r²SCAN+rVV10 single point of a clean slab, with the search for lower states, in the DFT code (64 atoms): 24 s on one H100.", "r²SCAN+rVV10 states of a free atom in the DFT code (1 atoms): 36 s on 8 vCPUs (AMD EPYC).", "r²SCAN+rVV10 single points for the adatom's vibrations in the DFT code, 2 runs (65 atoms): 19 to 33 s each on one H100.", "PBEsol relaxation of a bulk metal in the DFT code (2 atoms): 7 s on 8 vCPUs (AMD EPYC).", "PBEsol relaxation of a clean slab, 2 runs (64 atoms): 26 to 138 s each on 16 vCPUs (AMD EPYC, Intel Xeon).", "PBEsol single point of a clean slab, with the search for lower states, in the DFT code (64 atoms): 16 s on one H100.", "PBEsol states of a free atom in the DFT code (1 atoms): 11 s on 8 vCPUs (AMD EPYC).", "PBEsol points that settle a minimum, and its search for lower states, in the DFT code, 2 runs (65 atoms): 21 to 26 s each on one H100.", "PBEsol points that settle a saddle, and its search for lower states, in the DFT code (65 atoms): 27 s on one H100.", "RPBE relaxation of a bulk metal in the DFT code (2 atoms): 7 s on 8 vCPUs (AMD EPYC).", "RPBE relaxation of a clean slab, 2 runs (64 atoms): 17 to 274 s each on 16 vCPUs (AMD EPYC, Intel Xeon).", "RPBE single point of a clean slab, with the search for lower states, in the DFT code (64 atoms): 19 s on one H100.", "RPBE states of a free atom in the DFT code (1 atoms): 22 s on 8 vCPUs (AMD EPYC 9755).", "RPBE points that settle a minimum, and its search for lower states, in the DFT code, 2 runs (65 atoms): 22 to 25 s each on one H100.", "RPBE points that settle a saddle, and its search for lower states, in the DFT code (65 atoms): 24 s on one H100."]}